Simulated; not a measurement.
{"formula": "Sb4Te2S", "space_group": "R-3m", "property": "phonon-limited electrical resistivity", "method": {"name": "An attempt at harmonic phonons and their coupling to the electrons by linear response in r²SCAN, without spin–orbit coupling", "program": "dft", "known_error": "In our tests it gave 0.35 to 1.6 times the measured resistivities of 37 compounds, and typically 0.85 times."}, "notes": ["The run wasn't on the structure given, but on the one to which it relaxes again in r²SCAN without dispersion forces.", "The remaining notes are on the crystal's structure and ground state.", "The ground state's two gaps alone don't show whether spin–orbit coupling has inverted the bands."], "caution": "Some of these results are doubtful; see the notes after them.", "values": {"resistivity_300K_microohm_cm": null}, "structure": {"cell": {"a": 4.193, "c": 41.945}, "sites": [["Sb", "6c", 0, 0, 0.1479], ["Sb", "6c", 0, 0, 0.2944], ["Te", "6c", 0, 0, 0.4135], ["S", "3a", 0, 0, 0]], "relaxed_in": "r²SCAN+rVV10", "starting_structure": "a calculated one, made by putting other elements into a structure from the Materials Project or the Crystallography Open Database and relaxing it with the learned potential PET-OMat"}, "ground_state": {"method": "r²SCAN+rVV10", "program": "dft", "energy_above_hull_meV_per_atom": 15, "magnetic_order": "none"}, "notes_on_the_results": {"notes": ["With spin–orbit coupling the ground state has a gap, so the real crystal may be no metal, though it's calculated as one here.", "No value is given. On its mesh of k-points, and without spin–orbit coupling, r²SCAN gives it a gap of about 0.5 eV, so the linear response wasn't started. The crystal may be a semiconductor, or a semimetal whose small pockets that mesh misses.", "The remaining notes are on the crystal's structure and ground state.", "The ground state's bands, in r²SCAN+rVV10, touch or overlap only slightly, and that functional can close a real gap."]}, "run_times": {"this_property": ["r²SCAN single point (7 atoms, 64 k-points): 3 s on 4 vCPUs (AMD EPYC).", "r²SCAN relaxation, 2 runs (7 atoms): 15 s (196 k-points, 8 steps) and 16 s (98 k-points, 9 steps) on 4 vCPUs (AMD EPYC).", "Together these used 2.3 vCPU-minutes."]}}